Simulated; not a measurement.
{"formula": "GaN", "space_group": "F-43m", "property": "elastic stiffness", "method": {"name": "r²SCAN, from the stresses under strains of about 1% with the atoms relaxed, at 0 K", "program": "dft", "known_error": "In our tests of r²SCAN on semiconductors and insulators without moments, the bulk modulus was typically 6% from the measured one (167 crystals), and the shear modulus 4%, mostly too high (57)."}, "notes": ["The constants are the independent ones, in Voigt's notation.", "The first three moduli are a polycrystal's, as Hill's means of Reuss's and Voigt's bounds, and they give the sound speeds and the Debye temperature. The hydrostatic bulk modulus is a single crystal's, in the limit of zero pressure. The minimum conductivity is Cahill's estimate of what vibrations alone would carry in the same solid fully disordered, at high temperature, and isn't the crystal's.", "An elastically stable crystal can still have unstable vibrations.", "The remaining notes are on the crystal's structure and ground state.", "The gap in r²SCAN is typically 20 to 30% too narrow, by our tests."], "structure": {"cell": {"a": 4.498}, "sites": [["Ga", "4a", 0, 0, 0], ["N", "4c", 0.25, 0.25, 0.25]], "relaxed_in": "r²SCAN", "starting_structure": "a calculated one from the Open Quantum Materials Database"}, "values": {"bulk_modulus_GPa": 197, "shear_modulus_GPa": 113, "young_modulus_GPa": 284, "poisson_ratio": 0.26, "elastically_stable": true, "elastic_constants_GPa": {"C11": 284, "C12": 153, "C44": 161}, "density_g_per_cm3": 6.11, "hydrostatic_bulk_modulus_GPa": 197, "bulk_modulus_bounds_GPa": [197, 197], "shear_modulus_bounds_GPa": [102, 123], "universal_anisotropy_index": 1.0, "bulk_over_shear_modulus": 1.75, "young_moduli_along_x_y_z_GPa": [178, 178, 178], "linear_compressibilities_along_x_y_z_per_TPa": [1.7, 1.7, 1.7], "longitudinal_sound_speed_km_per_s": 7.53, "transverse_sound_speed_km_per_s": 4.29, "mean_sound_speed_km_per_s": 4.77, "debye_temperature_K": 632, "minimum_lattice_thermal_conductivity_W_per_m_K": 1.8}, "measured": ["Measured: C11 285 GPa (4.7 K, picosecond acoustics).", "Measured on GaN (F-43m): C12 149 GPa (film, 515 nm, 295 K, surface Brillouin scattering).", "Measured on GaN (F-43m): C44 157.7 GPa (film, 515 nm, 295 K, surface Brillouin scattering).", "Measured on GaN (wurtzite, P63mc): Debye temperature 600 K.", "Measured on GaN (P63mc): Debye temperature 600 K (298 K).", "Measured on GaN (P63mc): Poisson's ratio 0.23 (biaxial strain, survey of literature data, x-ray lattice strain).", "Measured on GaN (P63mc): Poisson's ratio 0.255 (isotropic average of measured elastic constants).", "Measured on GaN (P63mc): Poisson's ratio 0.18 (single crystal, 298 K).", "Measured on GaN (F-43m): Young's modulus 293 GPa (film, Berkovich nanoindentation).", "Measured on GaN (wurtzite, P63mc): bulk modulus 187 GPa (high-pressure X-ray diffraction).", "Measured on GaN (wurtzite, P63mc): bulk modulus 210 GPa (300 K, adiabatic, from the measured elastic constants).", "Measured on GaN (hexagonal, P63mc): bulk modulus 210 GPa (Voigt average of measured single-crystal stiffnesses).", "Measured: density 6.095 g/cm³ (zincblende).", "Measured on GaN (P63mc): longitudinal speed of sound 7.799 km/s (single crystal, average of measured single-crystal elastic constants).", "Measured on GaN (wurtzite, P63mc): longitudinal speed of sound 8 km/s.", "Measured on GaN (P63mc): longitudinal speed of sound 7.8 km/s (from the single-crystal elastic constants).", "Measured on GaN (P63mc): mean speed of sound 4.939 km/s (single crystal, average of measured single-crystal elastic constants).", "Measured on GaN (P63mc): shear modulus 123 GPa (isotropic average of measured elastic constants).", "Measured on GaN (P63mc): shear modulus 120 GPa (isotropic average).", "Measured on GaN (P63mc): transverse speed of sound 4.44 km/s (from the single-crystal elastic constants)."], "ground_state": {"method": "r²SCAN", "program": "dft", "energy_above_hull_meV_per_atom": 7, "magnetic_order": "none"}, "notes_on_the_results": {"notes": ["The remaining notes are on the crystal's structure and ground state.", "The crystal lies 7 meV per atom above another structure of this formula, one from the Materials Project in space group P6_3mc."]}, "run_times": {"this_property": ["r²SCAN relaxation in a fixed cell for the elastic constants, 2 runs (2 atoms, 9×9×9 k-mesh, 3 steps): 7 s each on 4 vCPUs (AMD EPYC)."]}}